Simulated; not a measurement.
{"formula": "C10H4N4S2", "space_group": "P2_1/c", "property": "relaxed structure and formation energy", "method": {"name": "r²SCAN+rVV10", "program": "dft", "known_error": "On molecular and organic crystals with hydrogen in our tests, none with a Hubbard U, it put 14 formation energies 0.1 eV per atom below their measured enthalpies, and made volumes 5% too small, on average. Its competing phases and elements may have used any of our builds. Put on one zero, their energies agreed within 0.13 meV per atom in nine of ten, but about one magnetic run in fifty ended in another state."}, "notes": ["The hull is built from a list of measured and predicted phases of these elements, in the same method. Most of those were relaxed by a learned potential and then loosely by DFT, which in a few left the potential's cell as it was.", "The formation energy leaves out zero-point energy, which matters with so much hydrogen.", "The cohesive energy is relative to free atoms, and not to free molecules.", "An organic compound can lie far above the hull and still keep, since its bonds change only over high barriers.", "The groups are judged by their atoms' distances, and leave out bonds to metals.", "A label such as C1 counts that element's sites, in the structure's order.", "The formation energy is relative to graphite, H₂ molecules, N₂ molecules and orthorhombic S₈.", "Our list of phases has no other structure of this formula, so none was compared.", "In a crystal of molecules, the gap in r²SCAN+rVV10 was typically 35 to 45% narrower than by G₀W₀ in our tests."], "structure": {"cell": {"a": 7.748, "b": 17.35, "c": 6.721, "beta": 95.65}, "sites": [["C", "4e", 0.0205, 0.2138, 0.2418], ["C", "4e", 0.0246, 0.0766, 0.247], ["C", "4e", 0.0687, 0.6463, 0.287], ["C", "4e", 0.2021, 0.2154, 0.3016], ["C", "4e", 0.2076, 0.0767, 0.3052], ["C", "4e", 0.2939, 0.2136, 0.8303], ["C", "4e", 0.3006, 0.1475, 0.3341], ["C", "4e", 0.4304, 0.7176, 0.0744], ["C", "4e", 0.4764, 0.2125, 0.8916], ["C", "4e", 0.482, 0.1496, 0.395], ["H", "4e", 0.0451, 0.7312, 0.7806], ["H", "4e", 0.206, 0.6444, 0.3367], ["H", "4e", 0.2926, 0.719, 0.0276], ["H", "4e", 0.4509, 0.5949, 0.0821], ["N", "4e", 0.0434, 0.5055, 0.2709], ["N", "4e", 0.2248, 0.1432, 0.8037], ["N", "4e", 0.2746, 0.0056, 0.3268], ["N", "4e", 0.4586, 0.6409, 0.5918], ["S", "4e", 0.1159, 0.5539, 0.7778], ["S", "4e", 0.382, 0.0824, 0.8501]], "relaxed_in": "r²SCAN+rVV10", "before_relaxation": {"source": "a measured one from the Crystallography Open Database", "space_group": "P2_1/c", "cell": {"a": 7.809, "b": 17.419, "c": 6.851, "beta": 95.33}, "sites": [["C", "4e", 0.0211, 0.2133, 0.2391], ["C", "4e", 0.0233, 0.0765, 0.2449], ["C", "4e", 0.0676, 0.647, 0.291], ["C", "4e", 0.2026, 0.2141, 0.3014], ["C", "4e", 0.2045, 0.0759, 0.3054], ["C", "4e", 0.2948, 0.215, 0.8318], ["C", "4e", 0.2973, 0.1466, 0.3352], ["C", "4e", 0.4343, 0.7148, 0.0698], ["C", "4e", 0.475, 0.2146, 0.8948], ["C", "4e", 0.4784, 0.1478, 0.399], ["H", "4e", 0.0379, 0.7392, 0.7815], ["H", "4e", 0.1866, 0.6473, 0.3347], ["H", "4e", 0.3154, 0.7147, 0.0253], ["H", "4e", 0.4618, 0.6006, 0.0802], ["N", "4e", 0.0454, 0.5058, 0.2736], ["N", "4e", 0.2279, 0.1443, 0.805], ["N", "4e", 0.2695, 0.0047, 0.3289], ["N", "4e", 0.4591, 0.6433, 0.5863], ["S", "4e", 0.1111, 0.5541, 0.7784], ["S", "4e", 0.3841, 0.0844, 0.8548]]}}, "values": {"formation_energy_eV_per_atom": 0.122, "energy_above_hull_meV_per_atom": 241, "cohesive_energy_eV_per_atom": 5.47, "band_gap_eV": 2.17, "gap_is_direct": false, "least_direct_gap_eV": 2.2, "density_g_per_cm3": 1.8, "volume_Å3_per_atom": 11.24, "magnetic_order": "none", "covalent_groups_of_non_metals_per_formula_unit": {"C10H4N4S2": 1}, "dimensions_of_bonding": 0, "is_polar": false, "nearest_neighbours_Å": {"C–H": 1.08, "C–N": 1.34, "C–C": 1.36, "N–S": 1.61}, "neighbours": {"C1, C3, C8 and C10": "1 H at 1.08 to 1.09 Å and 2 C at 1.36 to 1.43 Å (C–C–C 118 to 122°)", "C2, C5, C6 and C9": "1 N at 1.34 Å and 2 C at 1.42 to 1.43 Å", "C4 and C7": "3 C at 1.41 to 1.43 Å", "H1, H2, H3 and H4": "1 C at 1.08 to 1.09 Å", "N1, N2, N3 and N4": "1 C at 1.34 Å and 1 S at 1.61 to 1.62 Å (C–N–S 106 to 107°)", "S1 and S2": "2 N at 1.61 to 1.62 Å (100 to 101° apart)"}, "lowest_mixture_of_other_formulas": [{"formula": "C", "share_of_atoms": 0.48}, {"formula": "(NH4)2S5", "space_group": "P2_1/c", "share_of_atoms": 0.3, "formation_energy_eV_per_atom": -0.3, "structure_is_from": "the Materials Project"}, {"formula": "N2", "space_group": "P4_2/mnm", "share_of_atoms": 0.12, "formation_energy_eV_per_atom": -0.047, "structure_is_from": "the Materials Project"}, {"formula": "C3H6N6", "space_group": "P2_1/c", "share_of_atoms": 0.1, "formation_energy_eV_per_atom": -0.23}], "energy_above_that_mixture_meV_per_atom": 241}, "measured": ["Measured at 100 K: a = 7.809 Å, b = 17.419 Å, c = 6.851 Å and β = 95.33° (Langis-Barsetti et al., The Journal of organic chemistry, 2017; COD 4038947). The relaxed volume is 3.1% smaller. In the measured cell, the relaxed fractional coordinates put every atom but H within 0.07 Å of its measured place, and every H within 0.20 Å. A measured place of H is often rough, above all where it was found with X-rays, which hardly see H and put it too near the atom that it is bonded to."], "notes_on_the_results": {"notes": ["DFT reaches this structure both by itself and after a learned potential has taken the relaxation's first steps. No distortion of lower symmetry was looked for, except any that an order of spins or orbitals brings, so the crystal may be unstable against one.", "The strongest bonds, judged by their lengths, form separate C₁₀H₄N₄S₂ groups, and the shortest contact between those is H–H at 2.42 Å. Between atoms other than H it is N–N at 2.94 Å.", "No moments survive from a start with parallel spins.", "The band gap is indirect, from Γ to the zone-boundary point k = (0.5, 0, 0). The least direct gap lies at Γ. Here k is in the reciprocal axes of the conventional cell."]}, "run_times": {"relaxation_and_ground_state": ["The learned potential PET-MAD, first guess at the structure, which DFT may not use (80 atoms): 44 s on 4 vCPUs (AMD EPYC).", "r²SCAN+rVV10 single point, 2 runs (80 atoms, 12 k-points, spin-polarised): 26 to 29 s each on 16 vCPUs (Intel Xeon).", "r²SCAN+rVV10 relaxation, 5 runs (80 atoms): from 17 s (12 k-points, 2 steps) to 40 s (12 k-points, 13 steps) on 16 vCPUs (Intel Xeon), summing to 2.4 min.", "r²SCAN+rVV10 single point with band energies, 2 runs (80 atoms, 12 k-points): 16 s (bands at 20 k-points) and 24 s (bands at 42 k-points) on 16 vCPUs.", "Together these used 67 vCPU-minutes."]}}